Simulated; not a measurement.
{"series": "Loss of PF3 from M(CO)5(PF3) as a neutral molecule, in the gas", "what_changes": "the central atom, M", "about": "These values are gathered from the members' own records, and the series may have further members that aren't given here. A pair of members is compared in the methods that have both. The methods disagree on it if two put it in opposite orders, each by more than any stated margin, and it's otherwise too close to tell if one is within that margin. Signs are counted likewise. A percentage is null where the mean size is within the margin. Agreement between methods doesn't show that they're right.", "quantities": [{"quantity": "the reaction's enthalpy at 298 K, in kJ/mol", "methods_and_checks": ["Single points, in Gaussian bases, on PBE0-D3(BJ) structures, with shared vibrational and spin–orbit terms. CCSD(T) is in a triple-zeta basis, with MP2's correction to quadruple zeta. A member may never have been made. The check that follows covers only the members that are marked as within it. On 25 measured binding enthalpies of neutral ligands (mostly CO on transition metals, and amines and ethers on group 13), ωB97M-V is off by a mean of 13 kJ/mol (12%), and misses the marks that were set beforehand."], "members": [{"member": "Cr(CO)5(PF3)", "note": "It's within the check.", "ωB97M-V": 161.5, "PBE0-D3(BJ)": 174.6, "r²SCAN-D4": 172.5, "ωB97M(2)": 188.4, "CCSD(T)": 178.3}, {"member": "Mo(CO)5(PF3)", "note": "It's within the check.", "ωB97M-V": 154.9, "PBE0-D3(BJ)": 160.2, "r²SCAN-D4": 153.6, "ωB97M(2)": 166.6, "CCSD(T)": 161.3}, {"member": "W(CO)5(PF3)", "note": "It's within the check.", "ωB97M-V": 181.5, "PBE0-D3(BJ)": 185.0, "r²SCAN-D4": 178.7, "ωB97M(2)": 192.0, "CCSD(T)": 182.6}], "agreement": {"margin": 4.0, "all methods": {"on_each_member's_sign": {"agree": 3, "disagree": 0}, "on_each_pair's_order": {"agree": 2, "disagree": 0, "too_close_to_tell": 1}}, "PBE0-D3(BJ) against ωB97M-V": {"on_each_member's_sign": {"agree": 3, "disagree": 0}, "on_each_pair's_order": {"agree": 3, "disagree": 0}, "mean_difference": 7.3, "mean_absolute_difference_as_percent_of_the_mean_size": 4.4, "mean_absolute_difference_in_changes_between_members_as_percent_of_their_mean_size": 36.1}, "r²SCAN-D4 against ωB97M-V": {"on_each_member's_sign": {"agree": 3, "disagree": 0}, "on_each_pair's_order": {"agree": 3, "disagree": 0}, "mean_difference": 2.3, "mean_absolute_difference_as_percent_of_the_mean_size": 3.0, "mean_absolute_difference_in_changes_between_members_as_percent_of_their_mean_size": 51.9}, "ωB97M(2) against ωB97M-V": {"on_each_member's_sign": {"agree": 3, "disagree": 0}, "on_each_pair's_order": {"agree": 2, "disagree": 0, "too_close_to_tell": 1}, "mean_difference": 16.4, "mean_absolute_difference_as_percent_of_the_mean_size": 9.9, "mean_absolute_difference_in_changes_between_members_as_percent_of_their_mean_size": 61.7}, "CCSD(T) against ωB97M-V": {"on_each_member's_sign": {"agree": 3, "disagree": 0}, "on_each_pair's_order": {"agree": 3, "disagree": 0}, "mean_difference": 8.1, "mean_absolute_difference_as_percent_of_the_mean_size": 4.9, "mean_absolute_difference_in_changes_between_members_as_percent_of_their_mean_size": 59.0}}}, {"quantity": "the length of the bond that breaks, in Å", "methods_and_checks": ["Relaxed in PBE0-D3(BJ), in the DFT code. On 33 measured gas-phase bond lengths, PBE0-D3(BJ) is off by a mean of 0.009 Å (0.5%), and passes the marks that were set beforehand."], "members": [{"member": "Cr(CO)5(PF3)", "PBE0-D3(BJ)": 2.204}, {"member": "Mo(CO)5(PF3)", "PBE0-D3(BJ)": 2.369}, {"member": "W(CO)5(PF3)", "PBE0-D3(BJ)": 2.37}]}]}